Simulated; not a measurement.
{"formula": "La2YGa", "space_group": "Cmcm", "property": "a calculation that gave no result", "of": {"calculation": "magnetocrystalline anisotropy", "settings": {"functional": "r2SCAN", "self-consistent": false}}, "method": {"name": "magnetocrystalline anisotropy, for the crystal as relaxed in r²SCAN", "program": "dft"}, "notes": ["The remaining notes are on the crystal's structure and ground state.", "r²SCAN can give a metal moments that are too large, or that the real one lacks, and can choose the wrong order."], "structure": {"cell": {"a": 4.291, "b": 12.515, "c": 9.583}, "sites": [["La", "8f", 0, 0.1414, 0.0649], ["Y", "4c", 0, 0.4265, 0.25], ["Ga", "4c", 0, 0.7623, 0.25]], "relaxed_in": "r²SCAN", "starting_structure": "a calculated one from the Alexandria database"}, "ground_state": {"method": "r²SCAN", "program": "dft", "energy_above_hull_meV_per_atom": 77, "magnetic_order": "ferromagnetic", "kind_of_order_is_decided_in_this_method": false}, "notes_on_the_results": {"notes": ["The anisotropy is not settled, since the spins' response to spin–orbit coupling could not be solved."]}, "run_times": {"this_calculation": ["r²SCAN single point with force-theorem magnetic anisotropy, stopped by an error (8 atoms, 162 k-points, spin-polarised): 32 s on 16 vCPUs (AMD EPYC)."]}}